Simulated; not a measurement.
{"formula": "SrAgAs", "space_group": "P6_3/mmc", "property": "surface energy and band edges", "of": {"face": "(1 0 -1 1)", "termination": "half a plane of Sr, with Ag at 0.30 Å beneath it as cut"}, "method": {"name": "r²SCAN on a slab, with HSE06 for the band edges that are marked so", "program": "dft", "known_error": "In our tests on ten faces, ionisation energies were on average 0.4 eV off in HSE06 and 0.8 in r²SCAN, and up to 1.1 and 1.7 too low (MgO), and seven faces' affinities 0.3 and 0.4 eV off on average, and up to 0.9 and 1.2; the surface energy is untested."}, "notes": ["Those differ slightly, which adds to the error of any difference between the runs, and can by itself fail a check.", "The cut leaves half of one plane on each side, and a face that ends in a whole plane can have very different values.", "The cut breaks 16.7 Sr–Ag (3.35 Å), 11.9 Sr–As (3.35 Å) and 4.8 Ag–As (2.62 Å) bonds per nm², for the two new faces together.", "The Sr–Ag pairs were taken for bonds by their distances alone. Here those atoms are at most weakly bonded to each other, so those pairs are better read as contacts.", "The slab is bare and stoichiometric. A learned potential (PET-OMat) chose its cut and starting positions, from which r²SCAN relaxed it, with its middle held. A reconstruction may have been missed."], "caution": "The crystal's structure or ground state is in some doubt; see the notes after the results.", "values": {"surface_energy_J_per_m2": 0.81, "ionisation_energy_eV": 2.4, "electron_affinity_eV": 2.3, "ionisation_energy_hse06_eV": 2.5, "electron_affinity_hse06_eV": 2.14, "gap_at_face_eV": 0.1, "tensile_surface_stress_averaged_over_directions_N_per_m": 0.0, "outer_atoms_move_out_from_slab_middle_A": {"Sr": -0.44}}, "structure": {"cell": {"a": 4.537, "c": 8.379}, "sites": [["Sr", "2a", 0, 0, 0], ["Ag", "2c", "1/3", "2/3", 0.25], ["As", "2d", "1/3", "2/3", 0.75]], "relaxed_in": "r²SCAN", "starting_structure": "a measured one from the Crystallography Open Database", "slab": {"atoms": 72, "thickness_A": 21.3, "surface_cell": {"a": 9.07, "b": 9.53, "gamma": 76.2}}}, "ground_state": {"method": "r²SCAN", "program": "dft", "energy_above_hull_meV_per_atom": 0, "magnetic_order": "none"}, "notes_on_the_results": {"notes": ["The remaining notes are on the crystal's structure and ground state.", "Learned potentials relaxed some other structures of this formula and put them higher, and DFT didn't calculate them, so one may still be lower.", "In r²SCAN, a gap as narrow as this crystal's is often half the real one, or less."]}, "run_times": {"this_property": ["The learned potential PET-OMat, first guess at the structure, which DFT may not use (6 atoms): 8 s on 4 vCPUs (AMD EPYC).", "The learned potential PET-OMat, screening and relaxations of candidate slabs, 3 runs (at most 128 atoms): from 27 s (1 face) to 3.6 min (13 faces) on 16 vCPUs (AMD EPYC), summing to 5.1 min.", "r²SCAN relaxation in a fixed cell, 8 runs (cell with vacuum): from 15 s (24 atoms, 15 k-points, 5 steps) to 91 s (72 atoms, 9 k-points, 4 steps) on 16 vCPUs (AMD EPYC), summing to 6.0 min.", "r²SCAN single point, 6 runs: from 23 s (30 atoms, 21 k-points, cell with vacuum) to 1.7 min (72 atoms, 12 k-points, cell with vacuum) on 16 vCPUs (AMD EPYC), summing to 5.0 min.", "r²SCAN single point, 4 runs: from 22 s (6 atoms, 252 k-points) to 79 s (6 atoms, 1,380 k-points) on 4 vCPUs (AMD EPYC), summing to 3.0 min.", "r²SCAN single point with band energies, 2 runs (cell with vacuum): 1.7 min (42 atoms, 60 k-points, bands at 18 k-points) and 3.4 min (72 atoms, 12 k-points, bands at 14 k-points) on 16 vCPUs (AMD EPYC).", "r²SCAN single point with band energies, 2 runs (6 atoms, bands at 1 k-point): 6 s (144 k-points) and 7 s (196 k-points) on 4 vCPUs (AMD EPYC).", "HSE06 single point (6 atoms, 144 k-points): 15 s on 16 vCPUs (AMD EPYC).", "HSE06 single point with band energies, 2 runs (6 atoms, 144 k-points, bands at 3 k-points): 21 to 28 s each on 16 vCPUs (AMD EPYC).", "HSE06 single point, 2 runs (cell with vacuum): 8.2 min (24 atoms, 15 k-points) and 43 min (30 atoms, 10 k-points) on 16 vCPUs (AMD EPYC).", "HSE06 single point (48 atoms, 4 k-points, cell with vacuum): 2.1 h on 32 vCPUs (AMD EPYC).", "r²SCAN single point, 2 runs (84 k-points, cell with vacuum): 66 s (24 atoms) and 2.3 min (36 atoms) on 16 vCPUs (AMD EPYC).", "r²SCAN single point (24 atoms, 15 k-points, cell with vacuum): 49 s on 4 vCPUs (AMD EPYC).", "r²SCAN single point with band energies (36 atoms, 84 k-points, bands at 22 k-points, cell with vacuum): 2.9 min on 16 vCPUs (AMD EPYC).", "Together these used 88 vCPU-hours.", "These runs were for 3 cuts of its faces together."]}}